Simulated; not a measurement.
{"subject": "Diffusion of Re along the coincidence interface of Rh(111) with β-Si3N4(0001)", "series": ["Solutes and the host's own atoms diffusing along the coincidence interface of Rh(111) with β-Si3N4(0001), in which the moving element changes", "Diffusion of Re along interfaces of Rh (fcc), in which the liner or cap changes"], "method": "Plane-wave PAW r²SCAN, at a cutoff of 510 eV, with no spin–orbit coupling, zero-point energy, tunnelling or entropy. The periodic cell has 293 sites and one defect, 13.4 Å from its images. Its size is fixed, as are the atoms at its second interface, 10.7 Å away through the Rh and 12.0 Å on the other side. The perfect crystal's cell has 108 sites, and meshes that are about as dense. A learned potential proposed the defect's forms and the hops between them, some of several atoms at once, from 4.4 Å into the Rh, where heights are negative, to 1.0 Å beyond the interface. The guest wasn't tried on the sites of the Si3N4 or inside that, where it may lie lower. An optimiser of ours then relaxed on r²SCAN's forces the forms that might be lowest, and the forms and saddles of the lowest routes, aiming at 0.03 eV/Å, on 2 k-points and with a Gaussian smearing of 0.25 eV. Those runs had no spin. It passed by those of the host's hops that the potential, corrected by the case's DFT results, put about 0.3 eV or more under their route's top. Hops in which atoms pass from site to site in a ring round the cell were left out. Each relaxed hop was traced from end to end, in steps that move no atom by more than about 1 Å, so a short one may have no points but its ends and its top. No frequencies were calculated. Each energy is a single point on 19 k-points, with a search for lower electronic states, extrapolated from a smearing of 0.15 eV. There the program solves a few k-points and interpolates to the rest, and the search's trials take a coarser mesh. The other methods are such single points on r²SCAN's deciding structures, on 19 k-points, scaled to their own volume of Rh: PBEsol (480 eV, lengths × 0.9943) and RPBE (480 eV, lengths × 1.0142). Lengths, charges and moments are r²SCAN's. A route is a chain of hops that carries Re on without end, at least partly along the named direction, and its migration barrier is its highest point over that defect's lowest form. A guest and its vacancy or extra atom travel together, within about half the cell's width, so routes on which they part are left out. Each activation energy counts from the lowest state in its own cell, so where the interface binds the mover it can have a higher one than the crystal and still carry more. An activation energy adds the cost of forming that defect from the lowest state of Re in the same cell, with the host's atoms taken from or given to the perfect crystal.", "known_errors": "In random cases without a gap, a second search, twice as hard and on another potential, changed the easiest direction's value by 0.03 eV on average (2% of the mean value), and by over 0.1 eV in 4 of 32, and the other direction's by 0.02 eV on average (1% of the mean value), and by over 0.1 eV in 3 of 32. In tests, mostly of metals' grain boundaries, a new search in a cell of about twice the area changed the easiest direction's value by 0.15 eV on average (8% of the mean value), and by over 0.1 eV in 7 of 12, and the other direction's by 0.13 eV on average (6% of the mean value), and by over 0.1 eV in 3 of 11. One ordered boundary or interface at 0 K isn't a real one, which is more disordered and has many routes.", "lab_check": "This sort missed its lab check, of activation energies along wires' interfaces. Differences between liners or caps were off by 0.39 eV, or 128% of their measured size. Real liners and caps are often amorphous, and ours are crystals.", "clean_interface": {"method": "r²SCAN", "surface_cells_of_wire_and_partner": [25, 3], "angle_between_their_shortest_lattice_vectors_deg": 30.0, "wire_strain_percent": 0, "partner_principal_strains_percent": [2.0, 2.0], "wire_thickness_A": 10.7, "partner_thickness_A": 12.0, "wire_atoms_in_a_full_layer": 25, "wire_atoms_added_at_the_interface": 0, "wires_outer_layers": [{"atoms": 25, "spacing_from_the_partners_first_layer_A": 1.95}], "pairs_across_the_interface": {"Rh-N": {"shortest_A": 2.08, "within_2.56_A": {"pairs_per_nm2": 11.5, "mean_A": 2.2}}, "Rh-Si": {"shortest_A": 2.26, "within_3.04_A": {"pairs_per_nm2": 19.2, "mean_A": 2.67}}}, "work_of_separation_J_m2": 2.5, "work_of_parting_one_layer_within_the_wire_J_m2": 3.88, "found_by": "learned potentials' searches over translations and the number of the wire's atoms, with the lowest forms relaxed in r²SCAN. The orientation and termination were chosen, and the interface was kept sharp."}, "doubts": ["Some of these results are doubtful; see the notes after them."], "in_the_perfect_crystal": [{"defect": "Re on a site", "searched": {"PET-MAD": {"starts": 5, "forms": 1}, "r²SCAN": {"forms": 1}}, "forms": [{"form": "A", "Re": {"neighbours_A": {"Rh": [2.66, 2.66, 2.66, 2.66, 2.66, 2.66, 2.66, 2.66, 2.66, 2.66, 2.66, 2.66]}, "next_atom_beyond_those_A": 3.81, "Voronoi_volume_A3": 13.4, "from_the_nearest_Rh_site_A": 0.0, "Bader_charge_e": 0.66}, "over_the_lowest_form_eV": {"r²SCAN": 0.0}}], "lowest_form_over_the_lowest_state_of_Re_here_eV": {"r²SCAN": 0.0, "PBEsol": 0.0, "RPBE": 0.0}}, {"defect": "Re in place of Rh, with one Rh vacancy", "searched": {"PET-MAD": {"starts": 20, "forms": 6, "paths": 10}, "r²SCAN": {"forms": 5, "paths": 1}}, "forms": [{"form": "A", "Re": {"neighbours_A": {"Rh": [2.65, 2.65, 2.65, 2.65, 2.67, 2.67, 2.67, 2.68, 2.68, 2.68, 2.68, 2.7]}, "next_atom_beyond_those_A": 3.79, "Voronoi_volume_A3": 13.4, "from_the_nearest_Rh_site_A": 0.03, "Bader_charge_e": 0.67}, "emptiest_Rh_site_before_it_was_emptied": {"neighbours_A": {"Rh": [2.69, 2.69, 2.69, 2.69, 2.69, 2.69, 2.69, 2.69, 2.69, 2.69, 2.69, 2.69]}, "next_atom_beyond_those_A": 3.8, "Voronoi_volume_A3": 13.7}, "nearest_atom_to_that_site_now_A": 2.64, "Re_to_that_A": 5.34, "over_the_lowest_form_eV": {"r²SCAN": 0.0}}, {"form": "B", "Re": {"neighbours_A": {"Rh": [2.66, 2.66, 2.66, 2.66, 2.66, 2.66, 2.66, 2.67, 2.67, 2.67, 2.67, 2.67]}, "next_atom_beyond_those_A": 3.81, "Voronoi_volume_A3": 13.4, "from_the_nearest_Rh_site_A": 0.0, "Bader_charge_e": 0.66}, "emptiest_Rh_site_before_it_was_emptied": {"neighbours_A": {"Rh": [2.69, 2.69, 2.69, 2.69, 2.69, 2.69, 2.69, 2.69, 2.69, 2.69, 2.69, 2.69]}, "next_atom_beyond_those_A": 3.8, "Voronoi_volume_A3": 13.7}, "nearest_atom_to_that_site_now_A": 2.63, "Re_to_that_A": 7.11, "over_the_lowest_form_eV": {"r²SCAN": 0.03}}, {"form": "C", "Re": {"neighbours_A": {"Rh": [2.65, 2.65, 2.65, 2.65, 2.66, 2.66, 2.66, 2.66, 2.68, 2.68, 2.68, 2.68]}, "next_atom_beyond_those_A": 3.8, "Voronoi_volume_A3": 13.4, "from_the_nearest_Rh_site_A": 0.02, "Bader_charge_e": 0.65}, "emptiest_Rh_site_before_it_was_emptied": {"neighbours_A": {"Rh": [2.69, 2.69, 2.69, 2.69, 2.69, 2.69, 2.69, 2.69, 2.69, 2.69, 2.69, 2.69]}, "next_atom_beyond_those_A": 3.8, "Voronoi_volume_A3": 13.7}, "nearest_atom_to_that_site_now_A": 2.64, "Re_to_that_A": 3.78, "over_the_lowest_form_eV": {"r²SCAN": 0.07}}, {"form": "D", "Re": {"neighbours_A": {"Rh": [2.62, 2.62, 2.62, 2.62, 2.64, 2.66, 2.66, 2.67, 2.67, 2.67, 2.67]}, "next_atom_beyond_those_A": 3.77, "Voronoi_volume_A3": 14.1, "from_the_nearest_Rh_site_A": 0.01, "Bader_charge_e": 0.66}, "emptiest_Rh_site_before_it_was_emptied": {"neighbours_A": {"Rh": [2.69, 2.69, 2.69, 2.69, 2.69, 2.69, 2.69, 2.69, 2.69, 2.69, 2.69, 2.69]}, "next_atom_beyond_those_A": 3.8, "Voronoi_volume_A3": 13.7}, "nearest_atom_to_that_site_now_A": 2.61, "Re_to_that_A": 2.68, "over_the_lowest_form_eV": {"r²SCAN": 0.13}}], "lowest_form_over_the_lowest_state_of_Re_here_eV": {"r²SCAN": 1.76, "PBEsol": 1.99, "RPBE": 1.65}, "main_hops": [{"hop": 1, "between_forms": ["D", "D"], "atoms_that_move_A": [["Re", 2.67]], "Re_at_the_top": {"neighbours_A": {"Rh": [2.42, 2.42, 2.43, 2.43, 2.86, 2.87, 2.91, 2.91]}, "next_atom_beyond_those_A": 3.53, "Voronoi_volume_A3": 16.8, "Bader_charge_e": 0.69, "moment_muB": 0.84}, "top_over_its_two_ends_eV": {"r²SCAN": [2.55, 2.55]}, "top_over_the_lowest_form_eV": {"r²SCAN": 2.68}}], "lowest_route_in_any_direction": {"hops_in_a_repeat": 4, "repeat_A": 2.69, "highest_hop": 1, "migration_barrier_eV": {"r²SCAN": 2.68, "PBEsol": 2.84, "RPBE": 2.55}}}, {"defect": "Re as an interstitial, or on a site beside an interstitial Rh atom", "not_calculated": "The learned potential put this defect's forms, and any routes that it found, over 1 eV above another's."}], "at_the_interface": [{"defect": "Re on a site", "searched": {"PET-MAD": {"starts": 34, "forms": 18}, "r²SCAN": {"forms": 6}}, "forms": [{"form": "A", "Re": {"height_A": -3.12, "neighbours_A": {"Rh": [2.58, 2.59, 2.61, 2.63, 2.63, 2.66, 2.66, 2.68, 2.69, 2.72, 2.75, 2.78]}, "next_atom_beyond_those_A": 3.76, "Voronoi_volume_A3": 13.3, "from_the_nearest_Rh_site_A": 0.05, "Bader_charge_e": 0.68}, "over_the_lowest_form_eV": {"r²SCAN": 0.0}}, {"form": "B", "Re": {"height_A": -3.15, "neighbours_A": {"Rh": [2.6, 2.61, 2.64, 2.65, 2.66, 2.67, 2.67, 2.68, 2.69, 2.7, 2.7, 2.72]}, "next_atom_beyond_those_A": 3.78, "Voronoi_volume_A3": 13.4, "from_the_nearest_Rh_site_A": 0.05, "Bader_charge_e": 0.67}, "over_the_lowest_form_eV": {"r²SCAN": 0.04}}, {"form": "C", "Re": {"height_A": -3.21, "neighbours_A": {"Rh": [2.64, 2.64, 2.64, 2.66, 2.66, 2.66, 2.66, 2.66, 2.66, 2.68, 2.68, 2.69]}, "next_atom_beyond_those_A": 3.76, "Voronoi_volume_A3": 13.3, "from_the_nearest_Rh_site_A": 0.02, "Bader_charge_e": 0.69}, "over_the_lowest_form_eV": {"r²SCAN": 0.04}}], "lowest_form_over_the_lowest_state_of_Re_here_eV": {"r²SCAN": 0.0, "PBEsol": 0.0, "RPBE": 0.0}}, {"defect": "Re in place of Rh, with one Rh vacancy", "searched": {"PET-MAD": {"starts": 292, "forms": 288, "paths": 371}, "r²SCAN": {"forms": 22, "paths": 13, "further_tops_looked_at": 3}}, "forms": [{"form": "A", "Re": {"height_A": -3.11, "neighbours_A": {"Rh": [2.55, 2.59, 2.6, 2.62, 2.64, 2.65, 2.66, 2.67, 2.69, 2.74, 2.75, 2.77]}, "next_atom_beyond_those_A": 3.76, "Voronoi_volume_A3": 13.3, "from_the_nearest_Rh_site_A": 0.09, "Bader_charge_e": 0.69}, "emptiest_Rh_site_before_it_was_emptied": {"height_A": -1.06, "neighbours_A": {"N": [2.18], "Si": [2.34]}, "next_atom_beyond_those_A": 2.64, "Voronoi_volume_A3": 13.1}, "nearest_atom_to_that_site_now_A": 2.07, "Re_to_that_A": 4.54, "over_the_lowest_form_eV": {"r²SCAN": 0.0}}, {"form": "B", "Re": {"height_A": -3.09, "neighbours_A": {"Rh": [2.55, 2.63, 2.66, 2.66, 2.66, 2.67, 2.68, 2.68, 2.68, 2.69, 2.73, 2.74]}, "next_atom_beyond_those_A": 3.71, "Voronoi_volume_A3": 13.4, "from_the_nearest_Rh_site_A": 0.13, "Bader_charge_e": 0.68}, "emptiest_Rh_site_before_it_was_emptied": {"height_A": -1.06, "neighbours_A": {"N": [2.18], "Si": [2.34]}, "next_atom_beyond_those_A": 2.64, "Voronoi_volume_A3": 13.1}, "nearest_atom_to_that_site_now_A": 2.09, "Re_to_that_A": 4.39, "over_the_lowest_form_eV": {"r²SCAN": 0.05}}, {"form": "C", "Re": {"height_A": -3.1, "neighbours_A": {"Rh": [2.56, 2.62, 2.62, 2.62, 2.62, 2.64, 2.66, 2.67, 2.72, 2.75, 2.75, 2.8]}, "next_atom_beyond_those_A": 3.81, "Voronoi_volume_A3": 13.4, "from_the_nearest_Rh_site_A": 0.08, "Bader_charge_e": 0.66}, "emptiest_Rh_site_before_it_was_emptied": {"height_A": -1.06, "neighbours_A": {"N": [2.18], "Si": [2.34]}, "next_atom_beyond_those_A": 2.64, "Voronoi_volume_A3": 13.1}, "nearest_atom_to_that_site_now_A": 2.07, "Re_to_that_A": 3.77, "over_the_lowest_form_eV": {"r²SCAN": 0.12}}, {"form": "D", "Re": {"height_A": -1.06, "neighbours_A": {"N": [2.03]}, "next_atom_beyond_those_A": 2.49, "Voronoi_volume_A3": 12.5, "from_the_nearest_Rh_site_A": 0.16, "Bader_charge_e": 0.87}, "emptiest_Rh_site_before_it_was_emptied": {"height_A": -1.06, "neighbours_A": {"N": [2.18], "Si": [2.34]}, "next_atom_beyond_those_A": 2.64, "Voronoi_volume_A3": 13.1}, "nearest_atom_to_that_site_now_A": 2.07, "Re_to_that_A": 2.75, "over_the_lowest_form_eV": {"r²SCAN": 0.36}}, {"form": "E", "Re": {"height_A": -1.25, "neighbours_A": {"N": [2.21], "Rh": [2.47, 2.48, 2.55, 2.56, 2.62, 2.63, 2.72, 2.78], "Si": [2.59]}, "next_atom_beyond_those_A": 2.97, "Voronoi_volume_A3": 13.0, "from_the_nearest_Rh_site_A": 0.2, "Bader_charge_e": 0.76}, "emptiest_Rh_site_before_it_was_emptied": {"height_A": -1.0, "neighbours_A": {"N": [2.08], "Si": [2.4], "Rh": [2.61, 2.62, 2.64, 2.64, 2.66, 2.71, 2.72, 2.73, 2.85]}, "next_atom_beyond_those_A": 3.29, "Voronoi_volume_A3": 12.8}, "nearest_atom_to_that_site_now_A": 1.89, "Re_to_that_A": 2.75, "over_the_lowest_form_eV": {"r²SCAN": 1.26}}, {"form": "F", "Re": {"height_A": -1.1, "neighbours_A": {"N": [2.39, 2.83], "Rh": [2.5, 2.54, 2.54, 2.61, 2.63, 2.65, 2.65, 2.7, 3.0], "Si": [2.7, 2.84]}, "next_atom_beyond_those_A": 3.71, "Voronoi_volume_A3": 12.9, "from_the_nearest_Rh_site_A": 0.31, "Bader_charge_e": 0.69}, "emptiest_Rh_site_before_it_was_emptied": {"height_A": -3.22, "neighbours_A": {"Rh": [2.58, 2.65, 2.65, 2.66, 2.67, 2.68, 2.68, 2.69, 2.72, 2.75, 2.79, 2.81]}, "next_atom_beyond_those_A": 3.75, "Voronoi_volume_A3": 13.8}, "nearest_atom_to_that_site_now_A": 2.38, "Re_to_that_A": 4.68, "over_the_lowest_form_eV": {"r²SCAN": 1.67}}, {"form": "G", "Re": {"height_A": -1.11, "neighbours_A": {"N": [2.37, 2.83], "Rh": [2.5, 2.53, 2.54, 2.62, 2.63, 2.65, 2.68, 2.69, 3.02], "Si": [2.72, 2.82]}, "next_atom_beyond_those_A": 3.71, "Voronoi_volume_A3": 12.9, "from_the_nearest_Rh_site_A": 0.32, "Bader_charge_e": 0.7}, "emptiest_Rh_site_before_it_was_emptied": {"height_A": -3.17, "neighbours_A": {"Rh": [2.62, 2.65, 2.66, 2.66, 2.67, 2.69, 2.71, 2.71, 2.71, 2.73, 2.74, 2.74]}, "next_atom_beyond_those_A": 3.77, "Voronoi_volume_A3": 13.7}, "nearest_atom_to_that_site_now_A": 2.48, "Re_to_that_A": 4.78, "over_the_lowest_form_eV": {"r²SCAN": 1.71}}], "lowest_form_over_the_lowest_state_of_Re_here_eV": {"r²SCAN": 0.7, "PBEsol": 0.7, "RPBE": 0.7}, "main_hops": [{"hop": 1, "between_forms": ["D", "E"], "atoms_that_move_A": [["Re", 2.8]], "Re_at_the_top": {"height_A": -1.32, "neighbours_A": {"N": [2.22], "Rh": [2.41, 2.43, 2.52, 2.55, 2.55], "Si": [2.58]}, "next_atom_beyond_those_A": 2.91, "Voronoi_volume_A3": 14.5, "Bader_charge_e": 0.7, "moment_muB": 0.42}, "top_over_its_two_ends_eV": {"r²SCAN": [2.45, 1.55]}, "top_over_the_lowest_form_eV": {"r²SCAN": 2.81}}, {"hop": 2, "between_forms": ["one that isn't listed", "F"], "atoms_that_move_A": [["Rh", 2.59]], "Rh_at_the_top": {"height_A": -3.15, "neighbours_A": {"Rh": [2.4, 2.48, 2.5, 2.69, 2.7, 2.86, 2.88, 2.95]}, "next_atom_beyond_those_A": 3.39, "Voronoi_volume_A3": 17.2, "Bader_charge_e": 0.07}, "top_over_the_lowest_form_eV": {"r²SCAN": 2.84}}, {"hop": 3, "between_forms": ["F", "G"], "atoms_that_move_A": [["Rh", 2.54]], "Rh_at_the_top": {"height_A": -2.99, "neighbours_A": {"Rh": [2.41, 2.52, 2.6, 2.62, 2.64]}, "next_atom_beyond_those_A": 2.93, "Voronoi_volume_A3": 17.5, "Bader_charge_e": 0.06}, "top_over_its_two_ends_eV": {"r²SCAN": [1.19, 1.15]}, "top_over_the_lowest_form_eV": {"r²SCAN": 2.86}}], "lowest_route_along_[-101]": {"hops_in_a_repeat": 37, "repeat_A": {"[-101]": 6.72, "[1-21]": 11.64}, "highest_hop": 3, "migration_barrier_eV": {"r²SCAN": 2.86, "PBEsol": 3.11, "RPBE": 2.67}}, "lowest_route_along_[1-21]": {"hops_in_a_repeat": 37, "repeat_A": {"[-101]": 6.72, "[1-21]": 11.64}, "highest_hop": 3, "migration_barrier_eV": {"r²SCAN": 2.86, "PBEsol": 3.11, "RPBE": 2.67}}}, {"defect": "Re as an interstitial, or on a site beside an interstitial Rh atom", "searched": {"PET-MAD": {"starts": 268, "forms": 124, "paths": 997}, "r²SCAN": {"forms": 23, "paths": 7, "further_tops_looked_at": 21}}, "forms": [{"form": "A", "Re": {"height_A": -0.82, "neighbours_A": {"N": [1.85]}, "next_atom_beyond_those_A": 2.64, "Voronoi_volume_A3": 13.5, "from_the_nearest_Rh_site_A": 0.11, "Bader_charge_e": 0.98}, "Rh_atom_farthest_off_a_site": {"height_A": 1.14, "neighbours_A": {"N": [2.1, 2.16, 2.16]}, "next_atom_beyond_those_A": 2.43, "Voronoi_volume_A3": 14.7, "from_the_nearest_Rh_site_A": 2.06}, "Re_to_that_A": 3.45, "host_atoms_well_off_their_sites": 2, "over_the_lowest_form_eV": {"r²SCAN": 0.0}}], "lowest_form_over_the_lowest_state_of_Re_here_eV": {"r²SCAN": 1.34, "PBEsol": 1.28, "RPBE": 1.32}, "main_hops": [], "lowest_route_along_[-101]": "None was finished.", "lowest_route_along_[1-21]": "None was finished."}], "result": {"in the perfect crystal": {"carried_in_r²SCAN_by": "Re in place of Rh, with one Rh vacancy", "activation_energy_eV": {"r²SCAN": 4.43, "PBEsol": 4.83, "RPBE": 4.2}}, "along [-101]": {"carried_in_r²SCAN_by": "Re in place of Rh, with one Rh vacancy", "activation_energy_eV": {"r²SCAN": 3.55, "PBEsol": 3.82, "RPBE": 3.37}}, "along [1-21]": {"carried_in_r²SCAN_by": "Re in place of Rh, with one Rh vacancy", "activation_energy_eV": {"r²SCAN": 3.55, "PBEsol": 3.82, "RPBE": 3.37}}, "segregation_energy_eV_negative_if_bound": {"r²SCAN": -0.18, "PBEsol": -0.19, "RPBE": -0.18}, "easiest_top_over_the_lowest_state_in_the_perfect_crystal_eV": {"r²SCAN": 3.38, "PBEsol": 3.63, "RPBE": 3.19}, "easiest_direction_less_the_perfect_crystal_eV": {"r²SCAN": -0.88, "PBEsol": -1.01, "RPBE": -0.83}, "agreement": "The methods agree on the sign. In r²SCAN, PBEsol and RPBE the activation energy is lower along the interface. They span 0.18 eV, or 18% of the largest.", "with_the_segregation_energy_counted": {"about": "That difference plus the segregation energy is the change in the activation energy of the flux of Re, while it's dilute and in equilibrium with the perfect crystal. A strongly bound one soon fills its sites, and then gains less.", "easiest_direction_less_the_perfect_crystal_eV": {"r²SCAN": -1.06, "PBEsol": -1.2, "RPBE": -1.01}, "agreement": "The methods agree on the sign. In r²SCAN, PBEsol and RPBE that flux has a lower activation energy along the interface. They span 0.19 eV, or 16% of the largest."}, "log10_rates": {"about": "The common logarithm of (kT/h) exp(−E/kT), per second, with that activation energy as E. The prefactor is assumed, and entropies and correlation are left out, so it may be off by a few powers of ten.", "at_100_C": {"easiest direction": {"r²SCAN": -35.1, "PBEsol": -38.7, "RPBE": -32.6, "spread": 6.1}, "perfect crystal": {"r²SCAN": -46.9, "PBEsol": -52.3, "RPBE": -43.8, "spread": 8.5}}, "at_400_C": {"easiest direction": {"r²SCAN": -13.4, "PBEsol": -15.5, "RPBE": -12.1, "spread": 3.4}, "perfect crystal": {"r²SCAN": -20.0, "PBEsol": -23.0, "RPBE": -18.3, "spread": 4.7}}}}, "structures": {"of": "Re in place of Rh, with one Rh vacancy, at the interface, relaxed in r²SCAN", "cell_A": [[13.4368, 0.0, 0.0], [-6.7184, 11.6366, 0.0], [0.0, 0.0, 22.7301]], "interface_at_z_A": 11.37, "symbols": "Si Si Si N N N N Si Si Si N N N N Si Si Si N N N N Si Si Si N N N N Si Si Si N N N N Si Si Si N N N N Rh Rh Rh Rh Rh Rh Rh Rh Rh Rh Rh Rh Rh Rh Rh Rh Rh Rh Rh Rh Rh Rh Rh Rh Rh Si Si Si N N N N Si Si Si N N N N Si Si Si N N N N Si Si Si N N N N Si Si Si N N N N Si Si Si N N N N Si Si Si N N N N Si Si Si N N N N Si Si Si N N N N Si Si Si N N N N Si Si Si N N N N Si Si Si N N N N Si Si Si N N N N Si Si Si N N N N Si Si Si N N N N Si Si Si N N N N Si Si Si N N N N Si Si Si N N N N Rh Rh Rh Rh Rh Rh Rh Rh Rh Rh Rh Rh Rh Rh Rh Rh Rh Rh Rh Rh Rh Rh Rh Rh Rh Rh Rh Rh Rh Rh Rh Rh Rh Rh Rh Rh Rh Rh Rh Rh Rh Rh Rh Rh Rh Rh Rh Rh Rh Rh Rh Rh Rh Rh Rh Rh Rh Rh Rh Rh Rh Rh Rh Rh Rh Rh Rh Rh Rh Rh Rh Rh Rh Rh Rh Rh Rh Rh Rh Rh Rh Rh Rh Rh Rh Rh Rh Rh Rh Rh Rh Rh Rh Rh Rh Rh Rh Rh Re", "lowest_form_A": [[5.54, 6.32, 21.01], [5.15, 9.35, 21.0], [2.75, 7.55, 20.96], [4.5, 7.74, 21.07], [11.21, 1.06, 20.9], [6.91, 1.42, 20.9], [2.03, 9.16, 20.9], [-1.2, 10.26, 21.0], [5.16, 1.6, 20.96], [-4.02, 11.43, 21.01], [-2.27, 11.63, 21.07], [4.49, 4.95, 20.89], [0.19, 5.29, 20.89], [2.04, 1.4, 20.89], [-1.2, 2.49, 20.96], [-1.53, 5.52, 21.01], [9.48, 3.67, 21.0], [-2.23, 3.91, 21.07], [-2.25, 8.87, 20.9], [6.88, 9.14, 20.9], [8.8, 5.27, 20.9], [7.87, 1.4, 22.33], [1.57, 10.0, 22.33], [10.71, 0.25, 22.33], [8.96, 0.0, 22.29], [2.17, 6.68, 22.28], [6.59, 6.1, 22.42], [4.6, 10.22, 22.42], [1.18, 5.32, 22.3], [1.52, 2.25, 22.3], [4.01, 4.08, 22.3], [2.24, 3.88, 22.2], [-4.73, 10.64, 22.42], [-0.17, 10.3, 22.42], [4.7, 2.54, 22.28], [7.78, 9.15, 22.37], [8.34, 6.04, 22.37], [-2.68, 8.09, 22.37], [-4.48, 7.76, 22.28], [9.01, 2.75, 22.42], [-0.16, 2.42, 22.28], [-1.86, 6.54, 22.42], [-5.71, 11.63, 1.37], [-0.47, 2.35, 1.54], [-1.8, 4.59, 1.66], [-3.11, 6.84, 1.65], [-4.36, 9.4, 1.65], [3.65, 0.03, 1.66], [2.27, 2.32, 1.72], [0.87, 4.64, 1.72], [-0.51, 6.89, 1.37], [-1.77, 9.26, 1.48], [-0.43, 11.61, 1.4], [4.92, 2.31, 1.54], [3.58, 4.69, 1.72], [2.26, 6.99, 1.54], [0.9, 9.22, 1.62], [8.96, 0.0, 1.68], [7.53, 2.38, 1.62], [6.22, 4.76, 1.37], [4.87, 7.02, 1.66], [3.6, 9.34, 1.4], [11.73, 0.05, 1.62], [10.27, 2.33, 1.4], [8.9, 4.66, 1.48], [7.47, 7.04, 1.65], [6.3, 9.36, 1.48], [5.51, 6.29, 12.3], [4.98, 9.38, 12.13], [2.58, 7.39, 12.33], [4.36, 7.66, 12.19], [11.14, 1.2, 12.35], [6.74, 1.35, 12.39], [2.0, 8.99, 12.36], [-1.21, 10.04, 12.34], [5.06, 1.52, 12.39], [-4.05, 11.36, 12.3], [-2.27, 11.47, 12.39], [4.57, 4.85, 12.34], [0.11, 5.24, 12.3], [2.08, 1.36, 12.27], [-1.24, 2.56, 12.35], [-1.62, 5.55, 12.33], [9.29, 3.63, 12.32], [11.05, 3.93, 12.38], [-2.29, 8.72, 12.34], [6.76, 9.23, 12.16], [8.58, 5.22, 12.25], [7.84, 1.35, 13.68], [1.52, 9.97, 13.67], [10.65, 0.17, 13.64], [8.9, -0.04, 13.59], [2.18, 6.6, 13.8], [6.44, 6.36, 13.76], [4.62, 10.19, 13.67], [1.14, 5.2, 13.71], [1.52, 2.24, 13.67], [3.95, 4.02, 13.7], [2.21, 3.84, 13.6], [-4.59, 10.55, 13.74], [-0.23, 10.12, 13.76], [4.58, 2.4, 13.8], [7.8, 9.16, 13.62], [8.15, 6.13, 13.67], [-2.84, 7.9, 13.72], [-4.59, 7.73, 13.61], [8.84, 2.79, 13.76], [-0.22, 2.46, 13.75], [-2.1, 6.33, 13.8], [5.46, 6.32, 15.18], [5.12, 9.34, 15.12], [2.68, 7.53, 15.18], [4.42, 7.73, 15.13], [11.17, 0.98, 15.13], [6.89, 1.38, 15.18], [1.97, 9.14, 15.16], [-1.25, 10.16, 15.18], [5.15, 1.56, 15.2], [-4.05, 11.41, 15.17], [4.43, -0.05, 15.15], [4.45, 4.87, 15.16], [0.17, 5.26, 15.17], [1.96, 1.38, 15.14], [-1.24, 2.41, 15.17], [-1.58, 5.45, 15.2], [9.39, 3.66, 15.17], [11.14, 3.83, 15.15], [-2.3, 8.76, 15.17], [6.88, 9.17, 15.12], [8.66, 5.27, 15.13], [7.89, 1.39, 16.6], [1.5, 10.0, 16.59], [10.67, 0.16, 16.58], [8.93, -0.03, 16.58], [2.19, 6.7, 16.63], [6.45, 6.31, 16.62], [4.68, 10.19, 16.59], [1.16, 5.27, 16.6], [1.49, 2.24, 16.58], [3.96, 4.04, 16.6], [2.21, 3.85, 16.58], [-4.54, 10.58, 16.62], [-0.26, 10.17, 16.62], [4.68, 2.43, 16.63], [7.87, 9.15, 16.57], [8.2, 6.13, 16.59], [-2.78, 7.92, 16.61], [-4.53, 7.73, 16.58], [8.9, 2.83, 16.62], [-0.26, 2.41, 16.6], [-2.05, 6.32, 16.64], [5.5, 6.32, 18.08], [5.16, 9.35, 18.05], [2.71, 7.55, 18.06], [4.46, 7.74, 18.08], [11.19, 1.0, 18.03], [6.92, 1.42, 18.05], [1.98, 9.16, 18.04], [-1.23, 10.2, 18.07], [5.16, 1.59, 18.07], [-4.02, 11.42, 18.07], [4.45, -0.02, 18.08], [4.48, 4.89, 18.04], [0.19, 5.3, 18.05], [1.97, 1.39, 18.03], [-1.23, 2.44, 18.05], [-1.56, 5.48, 18.09], [9.43, 3.67, 18.07], [-2.26, 3.86, 18.08], [-2.26, 8.77, 18.05], [6.91, 9.18, 18.03], [8.7, 5.28, 18.04], [7.92, 1.42, 19.48], [1.51, 10.02, 19.48], [10.7, 0.18, 19.48], [8.95, -0.01, 19.51], [2.22, 6.72, 19.5], [6.5, 6.31, 19.52], [4.69, 10.2, 19.52], [1.19, 5.3, 19.48], [1.51, 2.26, 19.47], [3.98, 4.06, 19.48], [2.23, 3.87, 19.49], [-4.52, 10.59, 19.53], [-0.24, 10.21, 19.52], [4.7, 2.45, 19.5], [7.89, 9.16, 19.48], [8.24, 6.14, 19.48], [-2.75, 7.95, 19.5], [-4.5, 7.75, 19.51], [8.95, 2.84, 19.52], [-0.24, 2.44, 19.48], [-2.02, 6.35, 19.54], [-4.45, 10.89, 3.81], [0.9, 1.55, 3.78], [-0.45, 3.85, 3.84], [-1.76, 6.21, 3.8], [-3.08, 8.54, 3.75], [-1.75, 10.89, 3.79], [3.65, 1.57, 3.82], [2.26, 3.89, 3.88], [0.9, 6.23, 3.75], [-0.43, 8.54, 3.82], [0.92, 10.86, 3.82], [6.31, 1.55, 3.7], [4.97, 3.9, 3.78], [3.58, 6.26, 3.84], [2.27, 8.58, 3.7], [3.63, 10.87, 3.79], [8.98, 1.58, 3.8], [7.62, 3.9, 3.82], [6.27, 6.22, 3.8], [4.93, 8.56, 3.81], [6.31, 10.89, 3.8], [11.64, 1.56, 3.69], [10.32, 3.87, 3.81], [8.94, 6.2, 3.76], [7.64, 8.59, 3.75], [-3.09, 10.11, 5.97], [2.26, 0.82, 5.97], [0.91, 3.14, 6.02], [-0.39, 5.46, 5.96], [-1.76, 7.77, 5.96], [-0.4, 10.1, 6.03], [4.99, 0.82, 5.98], [3.62, 3.12, 6.03], [2.29, 5.48, 6.03], [0.94, 7.8, 5.99], [2.26, 10.1, 5.99], [7.65, 0.82, 5.95], [6.31, 3.11, 6.0], [4.95, 5.45, 5.98], [3.62, 7.81, 6.0], [4.97, 10.1, 5.99], [10.34, 0.78, 5.96], [9.0, 3.13, 6.01], [7.64, 5.45, 5.98], [6.31, 7.79, 5.97], [-5.78, 10.12, 5.98], [13.01, 0.8, 5.99], [11.67, 3.1, 5.99], [10.33, 5.45, 5.97], [-4.44, 7.78, 5.89], [-1.75, 9.37, 8.17], [3.61, 0.06, 8.1], [2.27, 2.38, 8.18], [0.94, 4.72, 8.19], [-0.37, 7.06, 8.13], [6.33, 0.07, 8.15], [4.95, 2.4, 8.28], [3.64, 4.73, 8.23], [2.25, 7.08, 8.24], [3.61, 9.34, 8.2], [9.0, 0.02, 8.15], [7.71, 2.39, 8.24], [6.32, 4.66, 8.15], [4.97, 7.04, 8.16], [6.32, 9.3, 8.2], [4.99, 11.6, 8.18], [10.39, 2.34, 8.17], [9.04, 4.7, 8.18], [7.69, 7.02, 8.13], [-4.44, 9.28, 8.13], [0.91, 0.04, 8.16], [-0.38, 2.36, 8.28], [-1.71, 4.68, 8.1], [-3.12, 7.03, 8.15], [-0.44, 8.64, 10.38], [-1.8, 11.05, 10.32], [3.61, 1.75, 10.52], [2.32, 3.98, 10.33], [0.93, 6.28, 10.63], [2.19, 8.69, 10.32], [0.93, 10.95, 10.32], [6.44, 1.66, 10.38], [5.0, 4.0, 10.52], [3.68, 6.34, 10.39], [3.75, 10.74, 10.4], [9.08, 1.62, 10.39], [7.72, 3.97, 10.5], [6.4, 6.24, 10.2], [7.67, 8.5, 10.43], [6.38, 10.74, 10.49], [11.74, 1.41, 10.35], [10.54, 3.87, 10.29], [9.06, 6.23, 10.46], [-3.08, 8.57, 10.45], [-4.45, 10.83, 10.15], [1.0, 1.52, 10.48], [-0.23, 3.89, 10.55], [-1.74, 6.28, 10.19], [0.87, 9.38, 8.26]], "top_of_the_easiest_route_A": [[5.54, 6.32, 21.01], [5.15, 9.35, 21.0], [2.75, 7.55, 20.96], [4.5, 7.74, 21.07], [11.21, 1.06, 20.9], [6.91, 1.42, 20.9], [2.03, 9.16, 20.9], [-1.2, 10.26, 21.0], [5.16, 1.6, 20.96], [-4.02, 11.43, 21.01], [-2.27, 11.63, 21.07], [4.49, 4.95, 20.89], [0.19, 5.29, 20.89], [2.04, 1.4, 20.89], [-1.2, 2.49, 20.96], [-1.53, 5.52, 21.01], [9.48, 3.67, 21.0], [-2.23, 3.91, 21.07], [-2.25, 8.87, 20.9], [6.88, 9.14, 20.9], [8.8, 5.27, 20.9], [7.87, 1.4, 22.33], [1.57, 10.0, 22.33], [10.71, 0.25, 22.33], [8.96, 0.0, 22.29], [2.17, 6.68, 22.28], [6.59, 6.1, 22.42], [4.6, 10.22, 22.42], [1.18, 5.32, 22.3], [1.52, 2.25, 22.3], [4.01, 4.08, 22.3], [2.24, 3.88, 22.2], [-4.73, 10.64, 22.42], [-0.17, 10.3, 22.42], [4.7, 2.54, 22.28], [7.78, 9.15, 22.37], [8.34, 6.04, 22.37], [-2.68, 8.09, 22.37], [-4.48, 7.76, 22.28], [9.01, 2.75, 22.42], [-0.16, 2.42, 22.28], [-1.86, 6.54, 22.42], [-5.71, 11.63, 1.37], [-0.47, 2.35, 1.54], [-1.8, 4.59, 1.66], [-3.11, 6.84, 1.65], [-4.36, 9.4, 1.65], [3.65, 0.03, 1.66], [2.27, 2.32, 1.72], [0.87, 4.64, 1.72], [-0.51, 6.89, 1.37], [-1.77, 9.26, 1.48], [-0.43, 11.61, 1.4], [4.92, 2.31, 1.54], [3.58, 4.69, 1.72], [2.26, 6.99, 1.54], [0.9, 9.22, 1.62], [8.96, 0.0, 1.68], [7.53, 2.38, 1.62], [6.22, 4.76, 1.37], [4.87, 7.02, 1.66], [3.6, 9.34, 1.4], [11.73, 0.05, 1.62], [10.27, 2.33, 1.4], [8.9, 4.66, 1.48], [7.47, 7.04, 1.65], [6.3, 9.36, 1.48], [5.64, 6.32, 12.24], [5.26, 9.47, 12.32], [2.86, 7.49, 12.35], [4.63, 7.8, 12.34], [11.29, 1.21, 12.4], [6.87, 1.45, 12.33], [2.21, 9.07, 12.38], [-1.11, 10.17, 12.3], [5.18, 1.72, 12.32], [-3.97, 11.4, 12.33], [-2.19, 11.64, 12.33], [4.5, 5.0, 12.28], [0.18, 5.29, 12.28], [2.14, 1.4, 12.26], [-1.12, 2.56, 12.35], [-1.54, 5.57, 12.31], [9.41, 3.69, 12.4], [11.16, 3.95, 12.39], [-2.16, 8.79, 12.29], [6.98, 9.29, 12.27], [8.68, 5.27, 12.31], [7.92, 1.4, 13.67], [1.61, 10.02, 13.66], [10.73, 0.25, 13.67], [8.99, 0.01, 13.61], [2.28, 6.67, 13.76], [6.54, 6.34, 13.74], [4.75, 10.29, 13.75], [1.22, 5.28, 13.68], [1.6, 2.29, 13.68], [3.99, 4.11, 13.69], [2.27, 3.89, 13.6], [-4.44, 10.59, 13.78], [-0.15, 10.19, 13.74], [4.68, 2.51, 13.78], [7.96, 9.2, 13.69], [8.26, 6.18, 13.72], [-2.71, 7.95, 13.7], [-4.46, 7.77, 13.65], [8.95, 2.82, 13.8], [-0.13, 2.51, 13.77], [-2.01, 6.37, 13.77], [5.53, 6.36, 15.17], [5.22, 9.39, 15.17], [2.75, 7.58, 15.18], [4.5, 7.78, 15.14], [11.23, 1.05, 15.17], [6.96, 1.43, 15.15], [2.04, 9.18, 15.16], [-1.16, 10.22, 15.17], [5.22, 1.62, 15.18], [-3.95, 11.46, 15.2], [4.52, 0.01, 15.14], [4.51, 4.93, 15.16], [0.25, 5.32, 15.15], [2.04, 1.43, 15.15], [-1.17, 2.46, 15.18], [-1.5, 5.5, 15.19], [9.47, 3.7, 15.21], [11.22, 3.88, 15.16], [-2.21, 8.8, 15.16], [6.97, 9.2, 15.15], [8.75, 5.31, 15.17], [7.94, 1.42, 16.59], [1.55, 10.04, 16.59], [10.72, 0.2, 16.59], [8.98, 0.01, 16.58], [2.24, 6.74, 16.61], [6.51, 6.34, 16.62], [4.73, 10.23, 16.62], [1.22, 5.31, 16.59], [1.55, 2.28, 16.59], [4.01, 4.08, 16.59], [2.26, 3.89, 16.58], [-4.47, 10.62, 16.63], [-0.2, 10.21, 16.62], [4.74, 2.48, 16.61], [7.94, 9.19, 16.6], [8.26, 6.16, 16.61], [-2.71, 7.96, 16.6], [-4.46, 7.77, 16.6], [8.96, 2.86, 16.64], [-0.2, 2.45, 16.62], [-1.99, 6.35, 16.63], [5.54, 6.35, 18.08], [5.2, 9.37, 18.07], [2.74, 7.58, 18.06], [4.49, 7.76, 18.08], [11.22, 1.03, 18.04], [6.95, 1.44, 18.04], [2.01, 9.18, 18.04], [-1.19, 10.23, 18.07], [5.2, 1.61, 18.06], [-3.98, 11.45, 18.09], [4.49, 0.0, 18.08], [4.51, 4.91, 18.04], [0.23, 5.33, 18.04], [2.01, 1.42, 18.04], [-1.19, 2.47, 18.06], [-1.52, 5.5, 18.08], [9.46, 3.7, 18.08], [-2.23, 3.89, 18.09], [-2.21, 8.8, 18.05], [6.95, 9.2, 18.04], [8.73, 5.3, 18.05], [7.93, 1.42, 19.48], [1.53, 10.03, 19.48], [10.71, 0.19, 19.48], [8.96, 0.0, 19.51], [2.24, 6.73, 19.49], [6.51, 6.32, 19.53], [4.7, 10.21, 19.52], [1.21, 5.31, 19.48], [1.53, 2.27, 19.48], [4.0, 4.07, 19.47], [2.24, 3.88, 19.49], [-4.5, 10.6, 19.53], [-0.22, 10.22, 19.52], [4.72, 2.46, 19.49], [7.91, 9.18, 19.49], [8.26, 6.15, 19.49], [-2.73, 7.96, 19.49], [-4.47, 7.76, 19.51], [8.97, 2.85, 19.53], [-0.22, 2.46, 19.5], [-2.0, 6.36, 19.53], [-4.49, 10.87, 3.79], [0.87, 1.53, 3.76], [-0.49, 3.84, 3.81], [-1.8, 6.18, 3.8], [-3.12, 8.5, 3.75], [-1.79, 10.86, 3.8], [3.62, 1.55, 3.82], [2.22, 3.87, 3.87], [0.87, 6.22, 3.76], [-0.46, 8.51, 3.8], [0.87, 10.85, 3.79], [6.28, 1.52, 3.69], [4.94, 3.89, 3.76], [3.55, 6.25, 3.82], [2.24, 8.55, 3.68], [3.58, 10.86, 3.81], [8.94, 1.57, 3.8], [7.59, 3.88, 3.82], [6.26, 6.19, 3.81], [4.9, 8.54, 3.8], [6.27, 10.86, 3.81], [11.6, 1.55, 3.69], [10.26, 3.85, 3.82], [8.92, 6.17, 3.76], [7.6, 8.56, 3.75], [-3.16, 10.06, 5.94], [2.2, 0.78, 5.94], [0.84, 3.1, 6.0], [-0.44, 5.43, 5.95], [-1.8, 7.75, 5.97], [-0.48, 10.07, 5.98], [4.93, 0.77, 5.98], [3.56, 3.08, 6.01], [2.24, 5.44, 6.01], [0.89, 7.76, 5.98], [2.21, 10.07, 5.95], [7.6, 0.78, 5.95], [6.23, 3.07, 5.94], [4.91, 5.4, 5.97], [3.55, 7.77, 5.98], [4.92, 10.07, 6.0], [10.28, 0.77, 5.97], [8.88, 3.09, 6.1], [7.56, 5.38, 6.04], [6.26, 7.74, 5.98], [-5.84, 10.08, 5.98], [12.95, 0.77, 5.99], [11.61, 3.07, 5.98], [10.29, 5.43, 5.98], [-4.51, 7.73, 5.9], [-1.83, 9.35, 8.17], [3.52, 0.03, 8.13], [2.17, 2.31, 8.19], [0.9, 4.66, 8.15], [-0.43, 7.0, 8.14], [0.83, 9.31, 8.18], [6.3, 0.05, 8.11], [4.82, 2.32, 8.24], [3.61, 4.64, 8.14], [2.22, 6.95, 8.27], [3.53, 9.28, 8.15], [8.93, 0.01, 8.12], [7.08, 3.43, 8.37], [4.9, 6.92, 8.08], [6.25, 9.25, 8.19], [4.93, 11.56, 8.22], [10.31, 2.3, 8.17], [9.11, 4.73, 8.2], [7.64, 7.0, 8.15], [-4.5, 9.27, 8.14], [0.83, -0.02, 8.13], [-0.47, 2.3, 8.26], [-1.72, 4.65, 8.1], [-3.17, 7.04, 8.14], [-0.53, 8.56, 10.46], [-1.82, 11.06, 10.26], [2.24, 3.83, 10.31], [0.81, 6.22, 10.51], [2.1, 8.59, 10.36], [0.85, 10.89, 10.29], [6.47, 1.64, 10.22], [4.9, 3.72, 10.7], [3.5, 6.03, 10.51], [4.82, 8.36, 10.27], [3.54, 10.8, 10.34], [8.97, 1.58, 10.23], [7.64, 3.9, 10.89], [6.28, 5.95, 10.05], [7.56, 8.44, 10.45], [6.25, 10.74, 10.48], [11.59, 1.38, 10.37], [10.47, 3.82, 10.31], [8.96, 6.16, 10.43], [-3.17, 8.54, 10.48], [-4.52, 10.8, 10.21], [0.88, 1.48, 10.54], [-0.31, 3.84, 10.47], [-1.83, 6.26, 10.19], [3.38, 1.57, 10.26]]}, "notes_on_the_results": {"doubts": ["For Re in place of Rh, with one Rh vacancy, in the perfect crystal: the final single point at its highest point in any direction is magnetic, which lowers it by 0.09 eV in r²SCAN, and it wasn't relaxed in that state."]}, "run_times": ["search for forms and paths on the learned potential PET-MAD, 24 runs (107 to 294 atoms): 2 to 2,969 s each on 8 vCPUs (AMD EPYC, AMD EPYC 9755, Intel Xeon).", "search for forms and paths on the learned potential PET-MAD, 4 runs (292 to 294 atoms): 29 to 18,356 s each on 16 vCPUs (AMD EPYC, Intel Xeon, Intel Xeon 6975P-C).", "force constants on the learned potential PET-MAD, from which DFT's optimiser starts, 24 runs (292 to 294 atoms): 92 to 840 s each on 8 vCPUs (AMD EPYC, AMD EPYC 9755, Intel Xeon).", "r²SCAN relaxations of forms, paths and saddles in the DFT code, 29 runs (292 to 294 atoms): 14 to 644 s each on one H100.", "r²SCAN single point, with a search for lower electronic states, in the DFT code, 21 runs (107 to 294 atoms): 38 to 159 s each on one H100.", "PBEsol stresses of the perfect crystal, for its lattice, in the DFT code (1 atoms): 6 s on 16 vCPUs (AMD EPYC).", "PBEsol single point, with a search for lower electronic states, in the DFT code, 11 runs (107 to 294 atoms): 24 to 58 s each on one H100.", "RPBE stresses of the perfect crystal, for its lattice, in the DFT code (1 atoms): 5 s on 16 vCPUs (AMD EPYC).", "RPBE single point, with a search for lower electronic states, in the DFT code, 11 runs (107 to 294 atoms): 23 to 70 s each on one H100.", "r²SCAN single point, with a search for lower electronic states, in the DFT code (293 atoms): 112 s on one H200.", "PBEsol single point, with a search for lower electronic states, in the DFT code, 2 runs (108 to 293 atoms): 21 to 47 s each on one H200.", "RPBE single point, with a search for lower electronic states, in the DFT code, 2 runs (108 to 293 atoms): 22 to 56 s each on one H200.", "r²SCAN relaxations of forms, paths and saddles in the DFT code, 6 runs (107 to 108 atoms): 206 to 736 s each on 8 vCPUs (AMD EPYC, AMD EPYC 9755, Intel Xeon)."]}